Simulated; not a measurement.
{"formula": "Ce4SnSe3", "space_group": "I4/mmm", "property": "electric field gradients and quadrupole couplings", "method": {"name": "r²SCAN+rVV10", "program": "dft", "known_error": "In our tests on 74 crystals, none a known magnet or with a U, 83 quadrupole couplings lay typically 10% from the measured ones, but small ones can be far off, and in four salts with nearly degenerate d orbitals Fe's Mössbauer splittings were mostly 1.6 to 3 times too large."}, "notes": ["Spin–orbit coupling is left out, which can move the gradients at and beside Ce and Sn. In our tests it moved some heavy elements' by next to nothing, and Bi's in Bi₂Se₃ by over half.", "The gradients are those of the magnetic state, whose order, uneven filling of the orbitals or slight distortion can give a site a gradient or an asymmetry that the structure's symmetry forbids.", "The remaining notes are on the crystal's structure and ground state.", "r²SCAN leaves the 4f electron of trivalent Ce at the Fermi level, which can make an insulator a metal. A partly filled 4f shell has several states in r²SCAN, and a calculation can end in one that is up to 0.1 eV per atom above the lowest.", "r²SCAN+rVV10 can give a metal moments that are too large, or that the real one lacks, and can choose the wrong order."], "caution": "Some of these results are doubtful; see the notes after them.", "structure": {"cell": {"a": 6.145, "c": 12.28}, "sites": [["Ce", "4c", 0, 0.5, 0], ["Ce", "4e", 0, 0, 0.2548], ["Sn", "2a", 0, 0, 0], ["Se", "2b", 0, 0, 0.5], ["Se", "4d", 0, 0.5, 0.25]], "relaxed_in": "r²SCAN+rVV10", "starting_structure": "a calculated one from the Open Quantum Materials Database"}, "values": {"sites": null}, "ground_state": {"method": "r²SCAN+rVV10", "program": "dft", "energy_above_hull_meV_per_atom": 0, "magnetic_order": "antiferromagnetic", "kind_of_order_is_decided_in_this_method": false}, "notes_on_the_results": {"notes": ["The gradients are for atoms at rest. Vzz is the tensor's principal value of largest size, in 10²¹ V/m², and η its asymmetry. A site's number counts its element's sites in the structure's order. None is given as a value, since a gradient at Se didn't settle.", "The gradient at Se1 didn't settle, since its Vzz of about +0.68 changes by 0.36 on a coarser mesh of k-points.", "At Se2, Vzz = −1.02 along c (towards a neighbouring Ce) and η = 0.17. A coarser mesh of k-points changes it by 15%.", "By Löwdin's projections, Se2's p orbital along the axis of Vzz holds 1.54 electrons, and the two across it 1.54 each on average. These counts move charge from anions to cations, so they compare only between sites with like neighbours, and to about 0.03 electron. In our tests an imbalance of under 0.2 electron followed the gradient poorly.", "Vzz at other sites: Ce1 −7.74, Ce2 −6.15, Sn −0.52. Vzz at Ce is unsure, since the f shell may be partly filled, and this calculation can't be relied on for which of its orbitals are filled. Vzz at Sn is unsure, since it changes much with the k-points.", "At another element's site that isn't called unsure, a coarser mesh of k-points may change the gradient by up to a quarter, or by 0.04 × 10²¹ V/m² where it is small.", "The remaining notes are on the crystal's structure and ground state.", "The magnetic order is undecided, since the lowest states are too close to rank with confidence.", "Spin–orbit coupling takes the ground state's density of states at the Fermi level from 0.57 to 0.25 per eV per atom. So large a change may come from a sharp peak, and is then unreliable."]}, "run_times": {"this_property": ["r²SCAN+rVV10 single point with electric field gradients (16 atoms, 448 k-points, spin-polarised): 7.5 min on 32 vCPUs (Intel Xeon).", "r²SCAN+rVV10 single point with electric field gradients (16 atoms, 196 k-points, spin-polarised): 11 min on 16 vCPUs (Intel Xeon).", "r²SCAN+rVV10 single point (16 atoms, 196 k-points, spin-polarised): 12 min on 16 vCPUs (Intel Xeon).", "Together these used 10 vCPU-hours."]}}